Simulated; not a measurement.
{"formula": "Ca2CmO4", "space_group": "Pbam", "property": "band gap", "method": {"name": "HSE06, without phonons or spin–orbit coupling, but for the values that name the coupling", "program": "dft", "known_error": "We have no test on such magnets, and in our tests on four magnetic dioxides of actinides HSE06 missed the measured gap by 0.3 eV on average."}, "notes": ["Whether the gap is direct is judged in the zone of the magnetic cell, which is twice as large as the crystal's primitive cell and folds its bands.", "That is with the moments along c, and is only an estimate, since a magnet's band edges may be other states in the two methods.", "The remaining notes are on the crystal's structure and ground state.", "Nearly all the compounds of Cm from which the hull is built are copies of like elements' compounds, so a missing competing phase is likelier than usual.", "A partly filled 5f shell has several states in r²SCAN, and a calculation can end in one that is up to 0.1 eV per atom above the lowest, with another gap and another ranking of the magnetic orders.", "The ground state's moments on curium are the spins alone, without the orbital moments that spin–orbit coupling brings. The real moments on curium, and their order, may be quite different, or they may vanish.", "r²SCAN puts the filled 5f levels of curium too high and the empty ones too low, so the real gap may be much wider than r²SCAN's, as it was by 1.5 to 2 eV in our tests of three dioxides.", "r²SCAN can choose the wrong magnetic order, or give one to a crystal that really has none."], "structure": {"cell": {"a": 5.865, "b": 9.658, "c": 3.525}, "sites": [["Ca", "4g", 0.0671, 0.3241, 0], ["Cm", "2b", 0, 0, 0.5], ["O", "4g", 0.2452, 0.0446, 0], ["O", "4h", 0.1464, 0.7998, 0.5]], "relaxed_in": "r²SCAN", "starting_structure": "a guess, made by putting other elements into another crystal's structure, with its cell estimated from like compounds, by learned potentials and a fit to DFT's volumes"}, "values": {"band_gap_eV": 1.77, "gap_type": "indirect", "least_direct_gap_eV": 1.9, "band_gap_with_spin_orbit_eV": 1.88}, "ground_state": {"method": "r²SCAN", "program": "dft", "energy_above_hull_meV_per_atom": 20, "band_gap_eV": 0.51, "band_gap_with_spin_orbit_eV": 0.62, "magnetic_order": "antiferromagnetic"}, "notes_on_the_results": {"notes": ["The gap with spin–orbit coupling is HSE06's, plus the 0.11 eV that the coupling adds to the gap in r²SCAN on this structure.", "The coupling changes the ground state's gap by at most a third, and on average narrows its direct gaps by under a third of the least one, so the bands are taken not to be inverted by it."]}, "run_times": {"this_property": ["HSE06 single point with band energies, 2 runs (28 atoms, 24 k-points, bands at 6 k-points, spin-polarised): 12 min each on 16 vCPUs (Intel Xeon).", "PBEsol+U single point, 2 runs (28 atoms, 8 k-points, spin-polarised): 8 to 9 s each on 4 vCPUs (AMD EPYC).", "PBEsol+U search for the lowest filling of the orbitals (28 atoms, 8 k-points, spin-polarised, light settings): 7 s on 4 vCPUs (AMD EPYC).", "Together these used 6.3 vCPU-hours."]}}